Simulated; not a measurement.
{"formula": "Ni9RhPt2", "space_group": "P4/mmm", "property": "relaxed structure and formation energy", "method": {"name": "r²SCAN", "program": "dft", "known_error": "On magnetic metals in our tests, it missed measured formation enthalpies by 0.08 eV per atom and volumes by 2% on average. Its competing phases and elements may have used any of our builds. Put on one zero, their energies agreed within 0.13 meV per atom in nine of ten, but about one magnetic run in fifty ended in another state."}, "notes": ["A learned potential took the relaxation's first steps, and DFT finished it. No distortion of lower symmetry was looked for, except any that an order of spins or orbitals brings, so the crystal may be unstable against one.", "The values with spin–orbit coupling rest on a further run, with no atom moved and the spins started along c. All the others leave it out.", "The hull is built from a list of measured and predicted phases of these elements, in the same method. Most of those were relaxed by a learned potential and then loosely by DFT, which in a few left the potential's cell as it was.", "In our tests the cohesive energies of 22 transition metals missed by 0.4 eV per atom on average, and a compound carries its elements' errors in proportion.", "The states at the Fermi level are averaged over about 0.1 eV.", "A label such as Ni1 counts that element's sites, in the structure's order.", "The formation energy is relative to ferromagnetic fcc Ni, fcc Rh and fcc Pt.", "Our list of phases has no other structure of this formula, so none was compared.", "The magnetic orders were compared without spin–orbit coupling, which is strong on Rh, and can change which is lowest.", "r²SCAN can give a metal moments that are too large, or that the real one lacks, and can choose the wrong order."], "values": {"formation_energy_eV_per_atom": -0.057, "energy_above_hull_meV_per_atom": 4, "cohesive_energy_eV_per_atom": 4.95, "band_gap_eV": 0.0, "states_at_fermi_level_per_eV_per_atom": 1.19, "unenhanced_sommerfeld_coefficient_mJ_per_K2_per_mol_of_atoms": 2.81, "density_g_per_cm3": 12.0, "volume_Å3_per_atom": 11.78, "magnetic_order": "ferromagnetic", "kind_of_order_is_decided_in_this_method": true, "net_moment_μB_per_formula_unit": 9.27, "formation_energy_with_spin_orbit_eV_per_atom": -0.055, "band_gap_with_spin_orbit_eV": 0.0, "states_at_fermi_level_with_spin_orbit_per_eV_per_atom": 1.22, "dimensions_of_bonding": 3, "is_polar": false, "nearest_neighbours_Å": {"Ni–Ni": 2.53, "Ni–Rh": 2.53, "Ni–Pt": 2.55}, "neighbours": {"Ni1": "8 Ni at 2.53 Å and 4 Rh at 2.55 Å [cuboctahedron]", "Ni2": "8 Ni (4 at 2.55 and 4 at 2.58 Å) and 4 Pt at 2.55 Å [cuboctahedron]", "Ni3": "8 Ni (4 at 2.55 and 4 at 2.58 Å) and 4 Pt at 2.56 Å [cuboctahedron]", "Ni4": "8 Ni (2 at 2.53 and 6 at 2.55 Å), 2 Rh at 2.53 Å and 2 Pt at 2.57 Å [cuboctahedron]", "Rh": "12 Ni (8 at 2.53 and 4 at 2.55 Å) [cuboctahedron]", "Pt": "12 Ni (4 at 2.55, 4 at 2.56 and 4 at 2.57 Å) [cuboctahedron]"}, "shortest_distances_of_other_pairs_Å": {"Rh–Pt": 3.61, "Rh–Rh": 3.61, "Pt–Pt": 3.61}, "lowest_mixture_of_other_formulas": [{"formula": "Ni3Pt", "space_group": "Pm-3m", "share_of_atoms": 0.667, "formation_energy_eV_per_atom": -0.09, "structure_is_from": "the Materials Project"}, {"formula": "Ni4Rh", "space_group": "I4/m", "share_of_atoms": 0.312, "formation_energy_eV_per_atom": -0.002, "structure_is_from": "Alexandria"}, {"formula": "Rh", "share_of_atoms": 0.021}], "energy_above_that_mixture_meV_per_atom": 4}, "structure": {"cell": {"a": 3.613, "c": 10.827}, "sites": [["Ni", "1a", 0, 0, 0], ["Ni", "2e", 0, 0.5, 0.5], ["Ni", "2g", 0, 0, 0.3301], ["Ni", "4i", 0, 0.5, 0.1637], ["Rh", "1c", 0.5, 0.5, 0], ["Pt", "2h", 0.5, 0.5, 0.3331]], "relaxed_in": "r²SCAN", "before_relaxation": {"source": "a calculated one from the Alexandria database", "space_group": "P4/mmm", "cell": {"a": 3.645, "c": 10.946}, "sites": [["Ni", "1a", 0, 0, 0], ["Ni", "2e", 0, 0.5, 0.5], ["Ni", "2g", 0, 0, 0.3315], ["Ni", "4i", 0, 0.5, 0.164], ["Rh", "1c", 0.5, 0.5, 0], ["Pt", "2h", 0.5, 0.5, 0.3329]]}}, "run_times": {"relaxation_and_ground_state": ["The learned potential PET-OMat, first guess at the structure, which DFT may not use (12 atoms): 8 s on 4 vCPUs (AMD EPYC).", "r²SCAN single point, 15 runs (12 atoms): from 14 s (256 k-points, light settings) to 42 s (256 k-points, spin-polarised, light settings) on 4 vCPUs (AMD EPYC), summing to 6.6 min.", "r²SCAN single point (12 atoms, 588 k-points, spin-polarised): 14 s on 16 vCPUs (AMD EPYC).", "r²SCAN relaxation, 2 runs (12 atoms, 256 k-points, 5 steps): 10 s and 18 s (spin-polarised) on 16 vCPUs (AMD EPYC).", "r²SCAN single point with band energies (12 atoms, 588 k-points, bands at 170 k-points, spin-polarised): 29 s on 16 vCPUs (AMD EPYC).", "r²SCAN single point with density of states (12 atoms, 128 k-points, 1,024-point k-mesh for the density of states, spin-polarised): 14 s on 16 vCPUs (AMD EPYC).", "r²SCAN+SOC single point with density of states (12 atoms, 128 k-points, 1,024-point k-mesh for the density of states): 28 s on 16 vCPUs (AMD EPYC).", "Together these used 57 vCPU-minutes."]}}